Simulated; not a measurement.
{"formula": "CuGeF5", "space_group": "Immm", "property": "band gap under pressure", "method": {"name": "r²SCAN, from cells of slightly less and more volume with the shape and atoms relaxed, at 0 K", "program": "dft", "known_error": "In our tests of r²SCAN on nine mostly stiff crystals without moments, the gap's dE/d ln V was on average 1.0 eV from the measured one and its dE/dP 7 meV per GPa, though a soft crystal's error per GPa can be many times that."}, "notes": ["The remaining notes are on the crystal's structure and ground state.", "r²SCAN puts Cu's and Ag's filled d levels too high, so such a compound's gap is typically 1 to 2 eV too narrow, and can close."], "caution": "Some of these results are doubtful; see the notes after them.", "structure": {"cell": {"a": 3.782, "b": 6.411, "c": 7.556}, "sites": [["Cu", "2a", 0, 0, 0], ["Ge", "2c", 0.5, 0.5, 0], ["F", "2d", 0.5, 0, 0.5], ["F", "4h", 0, 0.2775, 0.5], ["F", "4i", 0, 0, 0.264]], "relaxed_in": "r²SCAN", "starting_structure": "a calculated one from the Alexandria database"}, "values": {"gap_slope_with_pressure_meV_per_GPa": null, "gap_slope_with_log_volume_eV": null, "least_direct_gap_slope_with_log_volume_eV": null, "hydrostatic_bulk_modulus_GPa": 48.1}, "ground_state": {"method": "r²SCAN", "program": "dft", "energy_above_hull_meV_per_atom": 90, "band_gap_eV": 0.06, "magnetic_order": "none"}, "notes_on_the_results": {"notes": ["With 1% less and more volume (steps of 0.01 in ln V), and the shape and atoms relaxed, the pressure changes by +0.51 and −0.45 GPa, which is a bulk modulus of 48.1 GPa. Each 1% of volume changes a by 0.12%, b by 0.90% and c by −0.01%.", "The r²SCAN gap falls under 0.05 eV, which counts as none, when squeezed, so no slope is given. From the squeezed cell to the stretched one, the conduction bands begin 0.045, 0.061 and 0.080 eV above the top of the valence bands.", "Its elastic constants didn't settle whether the structure is mechanically stable, and these results are for it with its symmetry kept."]}, "run_times": {"this_property": ["r²SCAN relaxation in a fixed cell, 8 runs (7 atoms, 1,215 k-points): from 8 s (1 step) to 19 s (4 steps) on 16 vCPUs (AMD EPYC), summing to 93 s.", "r²SCAN single point with band energies, 3 runs (7 atoms, 540 k-points, bands at 358 k-points): 8 to 10 s each on 16 vCPUs (AMD EPYC), summing to 28 s.", "Together these used 32 vCPU-minutes."]}}